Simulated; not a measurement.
{"material": "MoSSe (S–Mo–Se from the bottom) on MoSSe (Se–Mo–S from the bottom), parallel, at +4% biaxial strain", "series": ["MoSSe (S–Mo–Se from the bottom) on MoSSe (Se–Mo–S from the bottom), parallel: the biaxial strain changes"], "method": "Plane-wave PAW DFT in VASP, with static nuclei and a dipole correction, for a free-standing stack. It's relaxed in r²SCAN+rVV10 at 380 eV and 12×12 k-points, and again in each of rev-vdW-DF2, optB86b-vdW and LDA, on that method's own lattice. The lattice is the lone layer's, with the stated strain (positive is tensile). HSE06-D3(BJ) gives single points on the r²SCAN+rVV10 structures, at 350 eV and 9×9 k-points. Levels are generalised Kohn–Sham ones, on the mesh and the lines of symmetry, or for HSE06 on its mesh and at the main method's edges and valleys. Spin–orbit coupling is left out unless it's named, and starts with spin were tried in r²SCAN+rVV10. Each layer's type of structure is assumed, and it may never have been made in that form. The whole upper layer is shifted along the cell's long diagonal, and at each shift only its mean place in the plane is held. Each stacking keeps its symmetry, which in the hollows is threefold. Barriers and stresses are read from a Fourier series through those energies and slopes. Real bilayers switch by moving their walls, so the barrier gives no coercive field. The FFT grids are set by hand, so that compared runs share them, and VASP warns wherever one is under its accurate size.", "definitions": "In the eclipsed stacking the facing anions lie over each other, and the hollow ones are a third and two thirds of the cell's long diagonal from it. A stacking's letters are its planes' sites from the bottom, with capitals for the anions and a space between layers. Two layers are parallel if the sites run the same way from the first plane of each to its second. The binding energy is against the layers alone on the same lattice, per area of one interface, and a spacing is between the facing planes of atoms. The potential's step is the electrostatic potential in the vacuum above less that below, and so is positive where the dipole points up. An electron's vacuum level is that much higher below than above. The polarisation is the dipole per area, which is ε₀ times the step. The moved electrons are those that cross the middle of a gap as the layers are put together.", "known_errors": ["Against measurements, r²SCAN+rVV10's mean absolute error, as a share of their mean, is 16% for the steps of BN's and four dichalcogenides' parallel stacks of 2 to 6 layers (chiefly Wang et al., arXiv:2108.07659, and Cao et al., arXiv:2407.20303; 14 values, mostly too low; 18% in changes between like cases, with 13 of 16 the right way; mark met); 2.8% for a BN bilayer's steps up to 1.7 GPa (arXiv:2609.30491; 5 values, mostly too high; 13% in changes between like cases, with 10 of 10 the right way; mark met); 6% for the splittings at K between the layers of WSe₂ (2 values; 36% in changes between like cases, with 1 of 1 the right way; mark met); 7% for bilayers' shear modes (10 values, mostly too low; 29% in changes between like cases, with 4 of 4 the right way; mark met); 6% for their breathing modes (7 values, mostly too low; 48% in changes between like cases, with 5 of 5 the right way; mark met); 51% for a shear wall's width in WS₂ (Weston et al., arXiv:1911.12664, who don't define it; 1 value, too high; mark missed); 0.3% for hexagonal layers' lattice constants, against their bulk crystals' (11 values, mostly too high; 2.2% in changes between like cases, with 53 of 53 the right way; mark met); 1.6% for the distances between layers' middles, against their bulk crystals' (13 values, mostly too high; 3.4% in changes between like cases, with 67 of 67 the right way; mark met). The marks are our own, and were set beforehand.", "Barriers and binding energies weren't checked against measurements. In an early sample of these bilayers, the bridge's energy differs from the RPA's by 6% (40 cases, and 30% at worst) in r²SCAN+rVV10, and by 77% (40 cases, mostly above, and 124% at worst) in HSE06-D3(BJ). Neither the RPA nor HSE06-D3(BJ) has its own spacings, on which that energy depends steeply.", "The LDA has no long-range dispersion. Its binding energies in an early sample of bilayers differ from r²SCAN+rVV10's by 34% (144 cases, mostly below, and 50% at worst).", "In an early sample, Quantum ESPRESSO differs from VASP by 7% (47 cases, mostly below, and at worst −9.9 against +1.9 mV) in the step, and 11% (56 cases, mostly below, and 18% at worst) in the bridge's energy. Each such percentage is the sum of the differences' sizes over the sum of the values'. A later case can differ by more than the sample's worst.", "A Janus layer's own step differs between the codes through Quantum ESPRESSO's potentials, which were made for PBE. In one MoSSe layer its step is 11% under VASP's with PseudoDojo's and 5% over with SG15's, while harder potentials move VASP's by under 2%.", "Band edges and gaps weren't checked against measurements. These methods' gaps, HSE06's included, are usually under a free layer's quasiparticle gap."], "doubts": ["Some of these results are doubtful; see the notes after them."], "layers_from_the_bottom": [{"layer": "MoSSe (Se–Mo–S from the bottom)", "structure": "trigonal prismatic (H)", "r²SCAN+rVV10": {"own_lattice_constant_A": 3.236, "strain_percent": 4.0, "size_of_its_own_step_V": 0.704}}, {"layer": "MoSSe (S–Mo–Se from the bottom)", "structure": "trigonal prismatic (H)", "r²SCAN+rVV10": {"own_lattice_constant_A": 3.236, "strain_percent": 4.0, "size_of_its_own_step_V": 0.704}}], "symmetry": "The two hollow stackings are each other's mirror images, with the same energy and opposite dipoles. So only the first is listed, and the bridge and the eclipsed stacking have no vertical dipole.", "lattice_constant_A": {"r²SCAN+rVV10": 3.365, "rev-vdW-DF2": 3.357, "optB86b-vdW": 3.354, "LDA": 3.309}, "binding_energy_in_the_lower_hollow_meV_per_A2": {"r²SCAN+rVV10": 20.84, "LDA": 14.11}, "stackings": {"first hollow": {"sites": "AbA BcB", "spacing_A": {"r²SCAN+rVV10": 3.003, "rev-vdW-DF2": 2.918, "optB86b-vdW": 2.934, "LDA": 2.78}, "potential's_step_mV": {"r²SCAN+rVV10": -75.4, "rev-vdW-DF2": -85.0, "optB86b-vdW": -81.5, "LDA": -113.1, "HSE06-D3(BJ)": -69.7}, "upward_force_left_on_the_upper_layer_eV_per_A_per_cell": {"HSE06-D3(BJ)": -0.117}, "electrons_moved_up_1e12_per_cm2": {"r²SCAN+rVV10": [2.5]}, "rise_of_the_mean_potential_at_the_atoms_between_the_layers_mV": {"r²SCAN+rVV10": -74.5, "rev-vdW-DF2": -84.2, "rev-vdW-DF2 with spin–orbit coupling": -84.1, "optB86b-vdW": -80.6, "LDA": -111.8, "HSE06": -69.3}, "shear_mode_of_rigid_layers_per_cm": {"r²SCAN+rVV10": 19.8, "rev-vdW-DF2": 20.8, "optB86b-vdW": 20.5, "LDA": 23.5}, "breathing_mode_of_rigid_layers_per_cm": {"r²SCAN+rVV10": 33.8, "rev-vdW-DF2": 35.0, "optB86b-vdW": 34.4, "LDA": 37.3}, "gap_eV": {"r²SCAN+rVV10": 0.252, "LDA": 0.128, "HSE06": 0.59}, "valence_and_conduction_edges_against_the_vacuum_above_eV": {"r²SCAN+rVV10": [-4.773, -4.521], "LDA": [-4.634, -4.506], "HSE06": [-4.971, -4.381]}, "their_places": {"r²SCAN+rVV10": ["Γ, with 46% and 54% on the layers from the bottom", "K, with 100% and 0% on the layers from the bottom"], "rev-vdW-DF2 with spin–orbit coupling": ["Γ, with 46% and 54% on the layers from the bottom", "K, with 100% and 0% on the layers from the bottom"], "HSE06": ["Γ, with 46% and 54% on the layers from the bottom", "K, with 100% and 0% on the layers from the bottom"]}, "splitting_of_the_top_two_filled_levels_at_K_meV": {"r²SCAN+rVV10": 78.0, "rev-vdW-DF2": 89.0, "rev-vdW-DF2 with spin–orbit coupling": 89.0, "optB86b-vdW": 85.0, "LDA": 120.0, "HSE06": 73.0}}, "bridge": {"sites": "midway between the hollows", "energy_over_the_first_hollow_meV_per_cell": {"r²SCAN+rVV10": 18.15, "LDA": 23.54, "HSE06-D3(BJ)": 29.04}, "spacing_A": {"r²SCAN+rVV10": 3.121, "LDA": 2.915}, "upward_force_left_on_the_upper_layer_eV_per_A_per_cell": {"HSE06-D3(BJ)": -0.109}}, "eclipsed": {"sites": "AbA AbA", "energy_over_the_first_hollow_meV_per_cell": {"r²SCAN+rVV10": 85.15, "optB86b-vdW": 87.43, "LDA": 90.45, "HSE06-D3(BJ)": 137.28}, "spacing_A": {"r²SCAN+rVV10": 3.695, "rev-vdW-DF2": 3.606, "optB86b-vdW": 3.611, "LDA": 3.604}, "upward_force_left_on_the_upper_layer_eV_per_A_per_cell": {"HSE06-D3(BJ)": -0.083}}}, "sliding_between_the_hollows": {"change_in_the_step_from_the_first_to_the_second_mV": {"r²SCAN+rVV10": 150.8, "rev-vdW-DF2": 170.0, "optB86b-vdW": 163.0, "LDA": 226.2, "HSE06-D3(BJ)": 139.5}, "half_the_change_in_polarisation_pC_per_m": {"r²SCAN+rVV10": 0.667, "rev-vdW-DF2": 0.753, "optB86b-vdW": 0.722, "LDA": 1.001, "HSE06-D3(BJ)": 0.617}, "methods_agree_on_that_change's_sign": "yes", "barrier_from_the_lower_hollow_meV_per_cell": {"r²SCAN+rVV10": 18.15, "LDA": 23.54}, "barrier_from_the_lower_hollow_meV_per_A2": {"r²SCAN+rVV10": 1.851, "LDA": 2.483}, "largest_shear_stress_out_of_the_lower_hollow_MPa": {"r²SCAN+rVV10": 482.0, "optB86b-vdW": 513.0, "LDA": 664.0}}, "lone_wall_between_opposite_domains": {"model": "These are worked out from each method's sliding curve and the layer's stiffness, by the continuum Frenkel–Kontorova model of two flat sheets that share the strain, and not from a cell with a wall in it. A shear wall runs along the slip, and a tensile one across it. The width is the slip over its steepest gradient.", "layer's_C11_and_C12_N_per_m": {"r²SCAN+rVV10": [99.2, 24.8], "rev-vdW-DF2": [93.6, 22.1], "optB86b-vdW": [94.4, 22.3], "LDA": [100.4, 23.6]}, "shear_wall's_energy_eV_per_nm": {"r²SCAN+rVV10": 0.851, "rev-vdW-DF2": 0.875, "optB86b-vdW": 0.861, "LDA": 0.99}, "shear_wall's_width_nm": {"r²SCAN+rVV10": 3.44, "rev-vdW-DF2": 3.2, "optB86b-vdW": 3.28, "LDA": 2.97}, "tensile_wall's_energy_eV_per_nm": {"r²SCAN+rVV10": 1.389, "rev-vdW-DF2": 1.416, "optB86b-vdW": 1.393, "LDA": 1.602}, "tensile_wall's_width_nm": {"r²SCAN+rVV10": 5.62, "rev-vdW-DF2": 5.18, "optB86b-vdW": 5.31, "LDA": 4.8}}, "r²SCAN+rVV10_along_the_long_diagonal": {"shift_from_the_eclipsed_stacking_A": [0.0, 0.971, 1.943, 2.428, 2.914], "energy_meV_per_cell": [85.15, 55.13, 0.0, 10.39, 18.15], "spacing_A": [3.695, 3.411, 3.003, 3.069, 3.121], "potential's_step_mV": [0.0, -12.0, -75.4, -48.5, 0.0]}, "r²SCAN+rVV10_structure_in_the_first_hollow": {"cell_A": [[2.9141, -1.6825, 0.0], [2.9141, 1.6825, 0.0], [0.0, 0.0, 24.0]], "fractional_positions": {"Se": "0.0000 0.0000 0.3067; 0.3333 0.3333 0.6933", "Mo": "0.3333 0.3333 0.3755; 0.6667 0.6667 0.6245", "S": "0.0000 0.0000 0.4374; 0.3333 0.3333 0.5626"}}, "notes_on_the_results": {"doubts": ["In LDA the gap in the first hollow is under 0.15 eV, or closed (bands that overlap can show as a negative gap, or as a small positive one). So small a gap is rough, since the k-mesh and the smearing can move it by a few hundredths of an eV or more."]}, "run_times": ["r²SCAN+rVV10 relaxation in VASP, 8 runs (3 to 6 atoms): 80 to 294 s each on 8 vCPUs (AMD EPYC, Intel Xeon).", "r²SCAN+rVV10 relaxation in VASP, 4 runs (6 atoms): 183 to 415 s each on 16 vCPUs (AMD EPYC).", "r²SCAN+rVV10 single point and bands in VASP (6 atoms): 118 s on 16 vCPUs (AMD EPYC).", "r²SCAN+rVV10 single points in VASP (6 atoms): 469 s on 8 vCPUs (AMD EPYC).", "rev-vdW-DF2 relaxation in VASP, 10 runs (3 to 6 atoms): 30 to 283 s each on 8 vCPUs (AMD EPYC, Intel Xeon).", "rev-vdW-DF2 single point and bands in VASP (6 atoms): 130 s on 8 vCPUs (AMD EPYC).", "rev-vdW-DF2 single point and bands with spin–orbit coupling in VASP (6 atoms): 241 s on 16 vCPUs (AMD EPYC).", "rev-vdW-DF2 single points in VASP (6 atoms): 313 s on 8 vCPUs (AMD EPYC).", "optB86b-vdW relaxation in VASP, 10 runs (3 to 6 atoms): 26 to 352 s each on 8 vCPUs (AMD EPYC).", "optB86b-vdW single point and bands in VASP (6 atoms): 76 s on 8 vCPUs (AMD EPYC).", "optB86b-vdW single points in VASP (6 atoms): 319 s on 8 vCPUs (AMD EPYC).", "LDA relaxation in VASP, 10 runs (3 to 6 atoms): 15 to 368 s each on 8 vCPUs (AMD EPYC, Intel Xeon).", "LDA single point and bands in VASP (6 atoms): 116 s on 8 vCPUs (AMD EPYC).", "LDA single points in VASP (6 atoms): 206 s on 8 vCPUs (AMD EPYC).", "HSE06-D3(BJ) single point in VASP, 3 runs (6 atoms): 410 to 961 s each on 32 vCPUs (AMD EPYC).", "r²SCAN+rVV10 single points with spin in VASP (6 atoms): 410 s on 8 vCPUs (AMD EPYC).", "r²SCAN+rVV10 single points of the layers, together and alone, in VASP (6 atoms): 217 s on 8 vCPUs (AMD EPYC)."]}